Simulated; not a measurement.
{"formula": "GeTe", "space_group": "R3m", "property": "Seebeck coefficient against doping and temperature", "of": {"carriers": "holes"}, "method": {"name": "Boltzmann equation at a constant relaxation time, on r²SCAN's bands with spin–orbit coupling and without rVV10", "program": "The DFT code and BoltzTraP2 26.3.1", "known_error": "In our tests on 18 doped crystals with gaps under 1 eV in r²SCAN, it missed 76 measured coefficients by 24 μV/K in the median, and nine in ten by under 100."}, "notes": ["BoltzTraP2 interpolated the bands from 615 k-points that symmetry leaves distinct, and misses further points near the edges by about 7 meV.", "The undoped values hang on the gap, and the coefficient above all on the assumption that electrons and holes have the same relaxation time. At 300 K they hold only for a perfect crystal, since a real one's defects can outnumber so few carriers.", "Each mass is that of one parabolic band with as many holes and the same conductivity or Seebeck coefficient. Those are of the holes alone, and count the undoped crystal's own among them.", "The values without an axis are for grains of all orientations side by side.", "While one sign of carrier conducts, the coefficient depends on how the relaxation time changes with energy, and not on its length. The second set of values has scattering in proportion to the density of states, which in doped crystals missed measurements by more, nearly always falling short, and sometimes had the wrong sign.", "Doping only moves the Fermi level in the static crystal's bands, which is crude at 10²¹ per cm³. Phonon drag and polarons are left out, and whether the crystal can be so doped or so heated isn't calculated.", "The remaining notes are on the crystal's structure and ground state.", "A real form can lie above another if it is made at high pressure or temperature. DFT can also misrank two forms, as r²SCAN puts rutile above anatase, and hcp Co above bcc.", "Without spin–orbit coupling, a narrow gap in r²SCAN+rVV10 of a compound of Sb, Te, Hg or Tl can be too wide as well as too narrow."], "caution": "Some of these results are doubtful; see the notes after them.", "structure": {"cell": {"a": 4.172, "c": 10.811}, "sites": [["Ge", "3a", 0, 0, 0], ["Te", "3a", 0, 0, 0.4677]], "relaxed_in": "r²SCAN+rVV10", "starting_structure": "a calculated one from the Materials Project"}, "values": {"net_doping_per_cm3": [1e+18, 1e+19, 1e+20, 1e+21], "seebeck_coefficient_microvolt_per_K": {"300 K": [469, 274, 115, 37], "600 K": [291, 373, 198, 71], "900 K": [20, 232, 250, 102]}, "seebeck_coefficient_with_scattering_by_density_of_states_microvolt_per_K": {"300 K": [418, 225, 57, 13], "600 K": [164, 298, 126, 29], "900 K": [14, 171, 172, 46]}, "seebeck_coefficient_by_axis_microvolt_per_K": {"a": {"300 K": [476, 281, 121, 36], "600 K": [370, 381, 202, 69], "900 K": [76, 268, 252, 101]}, "c": {"300 K": [451, 256, 97, 42], "600 K": [111, 348, 184, 76], "900 K": [-104, 128, 241, 108]}}, "conductivity_over_relaxation_time_1e18_per_ohm_m_s": {"300 K": [0.14, 1.4, 14, 120], "600 K": [0.23, 1.4, 13, 120], "900 K": [1.6, 2.1, 13, 110]}, "conductivity_over_relaxation_time_by_axis_1e18_per_ohm_m_s": {"a": {"300 K": [0.14, 1.5, 16, 140], "600 K": [0.24, 1.6, 16, 140], "900 K": [1.7, 2.3, 15, 130]}, "c": {"300 K": [0.12, 1.2, 10, 78], "600 K": [0.21, 1.0, 9.1, 76], "900 K": [1.5, 1.6, 8.5, 73]}}, "undoped_seebeck_coefficient_microvolt_per_K": {"300 K": -68, "600 K": -2, "900 K": -12}, "undoped_seebeck_coefficient_with_scattering_by_density_of_states_microvolt_per_K": {"300 K": -312, "600 K": -98, "900 K": -8}, "undoped_seebeck_coefficient_by_axis_microvolt_per_K": {"a": {"300 K": 249, "600 K": 117, "900 K": 44}, "c": {"300 K": -398, "600 K": -192, "900 K": -132}}, "undoped_conductivity_over_relaxation_time_1e18_per_ohm_m_s": {"300 K": 0.001, "600 K": 0.19, "900 K": 1.6}, "undoped_conductivity_over_relaxation_time_by_axis_1e18_per_ohm_m_s": {"a": {"300 K": 0.00079, "600 K": 0.18, "900 K": 1.7}, "c": {"300 K": 0.0015, "600 K": 0.22, "900 K": 1.6}}, "undoped_carriers_of_each_sign_per_cm3": {"300 K": 3300000000000000.0, "600 K": 7e+17, "900 K": 6.4e+18}, "fermi_level_below_the_valence_band_top_eV": {"300 K": [-0.08, -0.01, 0.09, 0.33], "600 K": [-0.19, -0.09, 0.06, 0.32], "900 K": [-0.22, -0.17, 0.01, 0.3]}, "conductivity_mass_in_electron_masses": {"300 K": [0.21, 0.21, 0.2, 0.24], "600 K": [0.21, 0.21, 0.21, 0.24], "900 K": [0.22, 0.22, 0.22, 0.25]}, "seebeck_mass_in_electron_masses": {"300 K": [0.82, 0.83, 0.92, 1.2], "600 K": [0.95, 0.95, 1.0, 1.2], "900 K": [1.0, 1.1, 1.1, 1.2]}, "highest_power_factor_over_relaxation_time_1e10_W_per_m_K2_s": {"300 K": 21, "600 K": 64, "900 K": 120}, "doping_at_that_power_factor_per_cm3": {"300 K": 2e+20, "600 K": 4e+20, "900 K": 7e+20}, "seebeck_coefficient_at_that_power_factor_microvolt_per_K": {"300 K": 82, "600 K": 114, "900 K": 125}, "with_a_coefficient_of_at_least_100_microvolt_per_K": {"highest_power_factor_over_relaxation_time_1e10_W_per_m_K2_s": {"300 K": 20}, "doping_at_that_power_factor_per_cm3": {"300 K": 1e+20}, "seebeck_coefficient_at_that_power_factor_microvolt_per_K": {"300 K": 101}}, "gap_of_these_bands_eV": 0.43}, "ground_state": {"method": "r²SCAN+rVV10", "program": "dft", "energy_above_hull_meV_per_atom": 24, "magnetic_order": "none"}, "notes_on_the_results": {"notes": ["The undoped crystal's own electrons and holes change the coefficient by 10 μV/K or more up to 10¹⁸ per cm³ at 600 K and up to 10¹⁹ at 900 K, and the second set's often at heavier doping and lower temperature too. Those values hang on the gap, and on giving electrons and holes the same relaxation time. r²SCAN usually makes a gap too narrow. HSE06 gives these bands a gap of 0.61 eV.", "The bands have a gap of 0.43 eV, against a gap of 0.52 eV without spin–orbit coupling.", "Within 0.3 eV of their top, the valence bands have maxima at a point near k = (0.15, 0.02, 0.8) (6 valleys, with one spin), at a point near k = (0.18, 0, 0.73) (6 valleys, with one spin, 0.12 eV lower) and at the zone-boundary point k = (0.5, 0, 0.5) (3 valleys, with one spin, 0.27 eV lower). Here k is in the reciprocal axes of the conventional cell. Valleys with a barrier of under 15 meV between them count as one. Where the coupling parts the spins, a valley that is named for a point may lie beside it.", "The highest power factor is sought among the dopings of 10¹⁷ to 10²¹ per cm³ that give the coefficient the carriers' own sign, and leave the Fermi level within 0.5 eV of the gap. At 300 K its coefficient is under 100 μV/K in size, so the carriers' own conduction of heat would leave a poor thermoelectric.", "The remaining notes are on the crystal's structure and ground state.", "The crystal lies 24 meV per atom above another structure of this formula, one from Alexandria in space group R-3m, whose strongest bonds, judged by their lengths, form layers."]}, "run_times": {"this_property": ["r²SCAN single point, 2 runs (2 atoms): 1 s (196 k-points) and 2 s (9×9×9 k-mesh) on 4 vCPUs (AMD EPYC).", "r²SCAN single point with band energies, 3 runs (2 atoms, 432 k-points): from 2 s (bands at 11 k-points) to 5 s (bands at 249 k-points) on 4 vCPUs (AMD EPYC), summing to 11 s.", "r²SCAN+SOC single point with band energies, 3 runs (2 atoms, 7×7×7 k-mesh): from 21 s (bands at 85 k-points) to 39 s (bands at 291 k-points) on 4 vCPUs (AMD EPYC), summing to 96 s.", "BoltzTraP2, band interpolation and Boltzmann transport (2 atoms, 8 bands, 615 irreducible k-points): 11 s on 4 vCPUs (AMD EPYC).", "BoltzTraP2, band interpolation and search for valleys (2 atoms, 8 bands, 615 irreducible k-points): 8 s on 4 vCPUs (AMD EPYC).", "Together these used 8.6 vCPU-minutes."]}}